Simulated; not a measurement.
{"formula": "Ag3Au4Al2", "space_group": "C2/m", "property": "orbital make-up of the electronic states", "method": {"name": "r²SCAN, with Löwdin's projections of the states", "program": "our DFT code", "known_error": "In our tests on 61 crystals, our DFT code and VASP agreed within 0.05 eV on a centre and 1 point on a share nine times in ten, but another choice of orbitals often changes a share by 10 to 60% of itself, and typically moves a centre by 0.1 eV, or by 0.3 for an early metal's d and 0.7 for a metal's p."}, "notes": ["Our DFT code projects the states on free atoms' orbitals, made orthogonal by Löwdin's method, and our own script averages over energy, so counts and shares are approximate.", "A shell's centre is the mean energy of the middle 80% of its filled states, over all its element's atoms, and its marks are the means around their 10% and 90% points. Its count includes its share of the bonds, so a formally empty shell has one too.", "Energies are from the Fermi level, and states are counted down to −12 eV, or −17 for Al 3p. A shell may have gaps between its marks, so its centre is a mean and needn't be a level. Weight in a distant band can pull a mark far out, and the centre too.", "Densities of states are of both spins, and are converged to about 5%, except beside narrow peaks and in dips. Those at the Fermi level are averaged over about 0.1 eV, so beside a steep edge they take in its tail.", "These states are calculated without spin–orbit coupling, which would split Au 5d."], "caution": "Some of these results are doubtful; see the notes after them.", "structure": {"cell": {"a": 9.586, "b": 3.523, "c": 9.447, "beta": 107.18}, "sites": [["Ag", "2a", 0, 0, 0], ["Ag", "4i", 0.3417, 0, 0.4477], ["Au", "4i", 0.0147, 0, 0.3131], ["Au", "4i", 0.3103, 0, 0.1204], ["Al", "4i", 0.3239, 0, 0.7656]], "relaxed_in": "r²SCAN", "starting_structure": "a calculated one from the Alexandria database"}, "values": {"filled_shells": {"Ag 4d": {"electrons_per_atom": 9.8, "centre_eV": -5.04, "lower_mark_eV": -6.5, "upper_mark_eV": -3.6}, "Au 5d": {"electrons_per_atom": 9.7, "centre_eV": -5.11, "lower_mark_eV": -6.8, "upper_mark_eV": -3.4}, "Al 3p": {"electrons_per_atom": 2.5, "centre_eV": -4.27, "lower_mark_eV": -7.7, "upper_mark_eV": -0.7}}, "states_at_the_fermi_level_per_eV_per_atom": 0.23, "mean_states_per_eV_per_atom_in_ranges_from_the_fermi_level": {"−1.5 to 0 eV": 0.28, "−0.3 to 0 eV": 0.24, "0 to 0.3 eV": 0.22, "0 to 1.5 eV": 0.24}, "shares_at_the_fermi_level_percent": {"Al 3p": 32, "Au 5d": 12, "Ag 4d": 5, "the rest": 50}, "states_at_the_fermi_level_per_eV_per_atom_of_its_element": {"Ag 4d": 0.038, "Au 5d": 0.063, "Al 3p": 0.33}}, "ground_state": {"method": "r²SCAN", "program": "our DFT code", "energy_above_hull_meV_per_atom": 54, "magnetic_order": "none"}, "notes_on_the_results": {"notes": ["Within 1.5 eV of the Fermi level the density of states, per eV and atom and averaged over about 0.1 eV, is highest (0.32) at −1.30 eV. Within 1.5 eV of the Fermi level it is lowest (0.22) at +0.60 eV.", "The rest of the states lies in shells that aren't named, such as most elements' outer s, or in no orbital, as between the atoms. At the Fermi level it is so large that the named shells are a poor description. Most metals' empty p shells aren't projected on, so their neighbours' counts and shares take in part of that weight."]}, "run_times": {"this_property": ["Our DFT code, r²SCAN single point with density of states (9 atoms, 11×11×11 k-mesh, 20×20×20 k-mesh for the density of states): 1.8 min on 16 vCPUs (Intel Xeon)."]}}